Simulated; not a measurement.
{"formula": "YPd12Bi3", "space_group": "P4/mmm", "property": "plasma frequency and Fermi velocity", "method": {"name": "r²SCAN", "program": "The DFT code and BoltzTraP2 26.3.1", "known_error": "In our tests on 28 metals, its plasma frequencies missed the measured ones by 13% in the median and were mostly too high, most of all in the magnets Fe and FeSn, at 1.7 and 2.6 times the measured."}, "notes": ["BoltzTraP2 interpolated the bands from 513 irreducible k-points. The sums over the Fermi surface are at 300 K, without spin–orbit coupling. The plasma frequency is Drude's, unscreened. All electrons are taken to have one mean free path λ, which isn't calculated. Correlations that make electrons heavier are left out."], "values": {"plasma_frequency_eV": 2.83, "rms_fermi_velocity_1e5_m_per_s": 3.08, "resistivity_times_mean_free_path_1e-16_ohm_m2": 21.7, "lowest_plasma_frequency_eV": 1.47, "highest_plasma_frequency_eV": 3.31, "resistivity_times_mean_free_path_along_best_axis_1e-16_ohm_m2": 16.2, "resistivity_times_mean_free_path_along_worst_axis_1e-16_ohm_m2": 69.2}, "structure": {"cell": {"a": 4.11, "c": 16.306}, "sites": [["Y", "1a", 0, 0, 0], ["Pd", "1c", 0.5, 0.5, 0], ["Pd", "1d", 0.5, 0.5, 0.5], ["Pd", "2h", 0.5, 0.5, 0.2533], ["Pd", "4i", 0, 0.5, 0.1255], ["Pd", "4i", 0, 0.5, 0.3751], ["Bi", "1b", 0, 0, 0.5], ["Bi", "2g", 0, 0, 0.2483]], "relaxed_in": "r²SCAN", "starting_structure": "a calculated one from the Alexandria database"}, "ground_state": {"method": "r²SCAN", "program": "dft", "energy_above_hull_meV_per_atom": 16, "magnetic_order": "none"}, "notes_on_the_results": {"notes": ["The plasma frequency is 3.31 eV in the ab plane and 1.47 along c, with a root mean square of 2.83. On their own k-mesh, these sums have 0.56 states per eV and atom at the Fermi level.", "The resistivity times λ is 16.2 × 10⁻¹⁶ Ω m² in the ab plane and 69.2 along c, with a harmonic mean of 21.7."]}, "run_times": {"this_property": ["r²SCAN single point with band energies, 7 runs (16 atoms, 196 k-points): from 10 s (bands at 40 k-points) to 53 s (bands at 320 k-points) on 16 vCPUs (AMD EPYC), summing to 3.9 min.", "BoltzTraP2, band interpolation and Boltzmann transport, 4 runs (16 atoms, 8 bands): from 3 s (40 irreducible k-points) to 6 s (513 irreducible k-points) on 4 vCPUs (Intel Xeon), summing to 16 s.", "Together these used 64 vCPU-minutes."]}}